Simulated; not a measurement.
{"material": "amorphous SiO₂/largely crystalline HfO₂ with an oxide layer of 50% Nb and 50% Tl", "family": "dipole layers between amorphous silica and largely crystalline hafnia", "design": {"dopant": "Nb", "codopant": "Tl", "share": 50}, "added_cations_1e14_per_cm2": {"Nb": 3.63, "Tl": 3.63}, "method": "Learned potentials made this structure. NEP89 quenched the two films, and PET-MAD relaxed them, and then, with every mass set to 25 u, melted the middle of the stack at 5000 K, held it at 3200 K for 4.5 ps, cooled it to 1400 K in 9 ps and then to 100 K, and relaxed it. r²SCAN at 500 eV (PAW, Γ point, dipole correction) then relaxed it for up to 12 steps, towards 0.12 eV/Å. Atoms tagged 0 stayed where the potentials put them, and those tagged 2 moved as one body. The undoped stacks' and crystalline oxides' values were calculated beforehand in the DFT code, with the same PAW files. A threshold shift is the vacuum step of a blank, which is the same stack with a layer of HfO₂, less this stack's.", "check_against_measurements": "This method missed its check: for six elements, differences between mean shifts were 0.32 V off, where 0.25 was allowed and predicting no change gives 0.44. That supports a large change's direction, and not its size. The other quantities are unchecked. No measured shift was compared for Nb. No measured shift was compared for Tl.", "limits": "There is no silicon channel, gate metal or fixed charge, and the layer was put at the interface by hand. The potentials have no explicit long-range electrostatics. PET-MAD's energies favour large dipoles more than r²SCAN's do, so it probably exaggerates differences between layers. The slab's free faces can set its gap. The melt's height is fixed by an assumed volume for each oxide, which the added thickness mostly repeats.", "note": "This is one small glass. Its step scatters from glass to glass by 0.6 to 1.2 V, depending on the layer, so only the mean of many is a prediction. A state's shares are as the DFT code divides it among the atoms, and another division would give other shares.", "zero_of_the_shifts": "The blank only adds HfO₂ to HfO₂, which should shift nothing, yet its vacuum step lies 0.26 ± 0.05 V from that of the stack with no layer, for an unknown cause. So the zero of these shifts is unsure by about that much, and those from the blank were mostly more negative than the measured ones.", "threshold_shift_of_all_cells_V": {"mean": -0.577, "standard_error": 0.077, "cells": 125, "mean_from_the_stack_with_no_layer": -0.313}, "r2SCAN": {"vacuum_step_hafnia_less_silica_eV": -1.282, "slab_gap_eV": 3.118, "highest_filled_state_shares": {"Si": 0.04, "O": 0.73, "Hf": 0.0, "Tl": 0.23, "Nb": 0.01}, "lowest_empty_state_shares": {"Si": 0.0, "O": 0.32, "Hf": 0.05, "Tl": 0.03, "Nb": 0.6}, "threshold_shift_V": -0.191, "largest_force_left_eV_per_angstrom": 0.061, "dopants": {"Nb": {"effective_coordination_number": 4.55, "oxygen_bond_angstrom": 1.912, "share_of_its_oxygens_on_Si": 0.07, "share_of_its_oxygens_on_Hf": 0.53}, "Tl": {"effective_coordination_number": 2.72, "oxygen_bond_angstrom": 2.593, "share_of_its_oxygens_on_Si": 0.07, "share_of_its_oxygens_on_Hf": 0.71}}, "Si_O_Si_bridges": 47, "oxygens_on_one_Si": 2, "O_O_bonds": 0}, "structure_from_the_learned_potentials": {"cell_angstrom": [10.5, 10.5, 30.0], "elements": "Si Si O O O O O Si O O Si O O O Si O O O Si O O Si Si O O O O Si O O O O Si O Si O Si O Si O O O O O Si O Si Si Si O O Si Si O O O O O O Si O O O O O Si O Si Si O Si O O O O Hf O Hf Hf Hf O O O O O O Hf Hf Hf O O O Hf Hf Hf O O O O O Hf O O O O Hf Hf O O Hf O Hf O O O Hf Hf O O O Hf Hf O O Hf O Hf Hf O Hf O Hf O O O O O O O O O O O O Tl O O Tl Tl O O O O O Nb O O O O Nb Tl Nb Nb O", "tags": "00011101010000001100100100011011000111101101111110000000010110110001011022212212211211211212211211212222111122221212121212111122212211111111222211111111111111111111", "positions_angstrom": [[7.484, 8.54, 6.439], [7.099, 0.85, 6.428], [1.597, 6.34, 6.097], [5.496, 0.407, 12.127], [5.551, 4.21, 12.471], [8.297, 0.026, 11.776], [4.735, 9.194, 9.106], [1.887, 9.004, 11.879], [6.748, 2.186, 5.561], [0.342, 0.885, 11.277], [2.865, 2.581, 6.564], [6.34, 3.605, 7.672], [8.898, 7.745, 6.486], [1.711, 3.65, 6.127], [1.023, 4.974, 6.738], [5.766, 0.5, 7.328], [4.337, 6.768, 11.122], [7.081, 2.39, 11.335], [5.43, 6.338, 6.203], [4.28, 2.982, 5.924], [6.587, 4.708, 10.027], [6.027, 9.98, 8.578], [9.657, 0.68, 8.258], [9.88, 3.124, 11.602], [5.428, 6.012, 7.818], [2.886, 7.628, 8.054], [1.308, 4.886, 8.34], [4.018, 3.822, 12.075], [1.765, 6.251, 10.488], [9.919, 5.189, 6.547], [6.677, 0.298, 9.79], [0.035, 5.43, 12.803], [6.574, 5.019, 8.455], [10.076, 2.051, 9.052], [5.82, 3.424, 6.131], [1.67, 2.934, 10.351], [6.89, 0.778, 11.303], [2.975, 4.973, 12.527], [2.907, 6.413, 11.661], [6.456, 7.503, 5.773], [3.621, 1.122, 10.367], [9.881, 5.264, 10.249], [7.07, 8.876, 7.987], [2.272, 7.615, 12.616], [6.799, 3.987, 11.459], [8.037, 4.791, 12.14], [9.6, 4.7, 11.719], [3.896, 0.855, 11.958], [9.776, 10.184, 11.091], [3.097, 2.569, 8.164], [2.08, 8.963, 5.968], [1.762, 10.338, 6.798], [2.645, 7.499, 6.449], [8.332, 1.097, 7.448], [2.472, 10.2, 8.242], [7.482, 9.965, 5.628], [10.321, 6.966, 8.497], [2.37, 8.888, 10.356], [4.007, 6.961, 5.76], [0.639, 5.89, 9.431], [2.815, 10.247, 12.503], [2.395, 1.121, 6.043], [9.524, 10.056, 9.47], [4.067, 3.663, 10.44], [0.201, 0.15, 7.128], [9.241, 6.435, 7.376], [7.943, 5.784, 8.068], [0.224, 2.293, 10.524], [3.154, 8.936, 8.976], [0.209, 9.058, 11.85], [3.116, 2.552, 9.748], [5.884, 4.93, 5.475], [5.571, 4.226, 22.508], [5.573, 7.726, 22.502], [8.099, 0.733, 22.703], [10.462, 7.726, 20.413], [8.096, 7.731, 22.7], [4.315, 0.726, 24.086], [5.288, 0.792, 20.329], [9.564, 4.228, 24.098], [2.845, 7.723, 22.693], [1.46, 2.684, 17.194], [4.174, 5.93, 20.697], [0.324, 0.739, 22.504], [3.793, 4.273, 18.743], [1.442, 5.976, 20.898], [4.316, 4.224, 24.091], [8.011, 2.445, 19.03], [2.66, 9.557, 19.07], [5.604, 2.478, 24.466], [9.749, 8.679, 16.199], [0.32, 4.226, 22.515], [9.565, 7.729, 24.086], [7.87, 6.045, 19.142], [10.478, 4.292, 20.474], [3.165, 2.472, 24.52], [9.391, 9.437, 20.674], [9.41, 2.508, 20.527], [0.356, 9.481, 24.449], [1.216, 7.445, 18.781], [1.733, 9.477, 22.981], [0.322, 7.725, 22.504], [2.849, 0.729, 22.695], [3.166, 9.474, 24.507], [9.362, 6.017, 20.676], [10.465, 0.69, 20.403], [5.321, 4.175, 20.358], [1.229, 4.408, 18.874], [8.415, 5.984, 24.519], [9.568, 0.73, 24.089], [5.575, 0.736, 22.506], [1.729, 2.476, 22.994], [1.452, 9.36, 20.758], [5.604, 9.477, 24.453], [3.812, 0.761, 18.671], [6.981, 5.979, 22.991], [2.569, 2.456, 19.067], [8.096, 4.23, 22.712], [0.046, 4.005, 15.226], [3.166, 5.979, 24.517], [5.187, 7.761, 20.428], [6.983, 9.481, 22.99], [1.45, 2.567, 20.79], [0.021, 5.877, 16.862], [7.881, 9.473, 19.143], [4.139, 2.485, 20.512], [4.313, 7.724, 24.081], [1.728, 5.974, 22.994], [8.417, 9.48, 24.518], [2.717, 5.943, 19.321], [0.355, 5.981, 24.465], [6.98, 2.48, 22.996], [4.163, 9.55, 20.519], [6.711, 2.498, 20.809], [6.676, 9.591, 20.821], [1.343, 0.707, 18.982], [6.695, 5.861, 20.826], [6.58, 7.719, 19.075], [6.58, 0.87, 18.769], [9.077, 0.64, 18.881], [8.417, 2.479, 24.525], [5.604, 5.978, 24.458], [0.356, 2.476, 24.468], [2.845, 4.225, 22.708], [5.502, 0.155, 16.385], [9.054, 2.64, 17.12], [3.727, 7.674, 18.872], [6.312, 7.573, 11.99], [0.127, 0.776, 15.831], [9.098, 7.757, 18.791], [3.694, 2.32, 12.688], [1.383, 7.106, 15.196], [1.946, 9.226, 17.086], [7.403, 9.302, 17.106], [7.791, 7.766, 16.038], [9.19, 4.372, 18.799], [6.634, 4.157, 18.779], [7.417, 6.23, 17.056], [8.949, 6.636, 14.71], [0.054, 5.817, 14.669], [5.6, 4.617, 16.486], [0.723, 7.834, 16.85], [10.491, 3.853, 17.183], [6.498, 7.978, 14.87]]}, "structure_after_r2SCAN": {"cell_angstrom": [10.5, 10.5, 30.0], "elements": "Si Si O O O O O Si O O Si O O O Si O O O Si O O Si Si O O O O Si O O O O Si O Si O Si O Si O O O O O Si O Si Si Si O O Si Si O O O O O O Si O O O O O Si O Si Si O Si O O O O Hf O Hf Hf Hf O O O O O O Hf Hf Hf O O O Hf Hf Hf O O O O O Hf O O O O Hf Hf O O Hf O Hf O O O Hf Hf O O O Hf Hf O O Hf O Hf Hf O Hf O Hf O O O O O O O O O O O O Tl O O Tl Tl O O O O O Nb O O O O Nb Tl Nb Nb O", "tags": "00011101010000001100100100011011000111101101111110000000010110110001011022212212211211211212211211212222111122221212121212111122212211111111222211111111111111111111", "positions_angstrom": [[7.484, 8.54, 6.439], [7.099, 0.85, 6.428], [1.597, 6.34, 6.097], [5.481, 0.398, 12.117], [5.519, 4.195, 12.47], [8.278, 0.02, 11.776], [4.735, 9.194, 9.106], [1.879, 8.993, 11.883], [6.748, 2.186, 5.561], [0.3, 0.903, 11.288], [2.865, 2.581, 6.564], [6.34, 3.605, 7.672], [8.898, 7.745, 6.486], [1.711, 3.65, 6.127], [1.023, 4.974, 6.738], [5.766, 0.5, 7.328], [4.315, 6.75, 11.161], [7.061, 2.381, 11.324], [5.43, 6.338, 6.203], [4.28, 2.982, 5.924], [6.553, 4.7, 10.02], [6.027, 9.98, 8.578], [9.657, 0.68, 8.258], [9.915, 3.171, 11.629], [5.428, 6.012, 7.818], [2.886, 7.628, 8.054], [1.308, 4.886, 8.34], [3.99, 3.812, 12.067], [1.747, 6.245, 10.506], [9.919, 5.189, 6.547], [6.673, 0.3, 9.785], [-0.184, 5.55, 12.904], [6.574, 5.019, 8.455], [10.076, 2.051, 9.052], [5.82, 3.424, 6.131], [1.666, 2.924, 10.351], [6.875, 0.772, 11.299], [2.937, 4.949, 12.52], [2.877, 6.403, 11.686], [6.456, 7.503, 5.773], [3.612, 1.113, 10.36], [9.872, 5.282, 10.269], [7.07, 8.876, 7.987], [2.256, 7.611, 12.636], [6.758, 3.975, 11.447], [7.987, 4.777, 12.124], [9.56, 4.733, 11.742], [3.883, 0.845, 11.95], [9.761, 10.187, 11.09], [3.097, 2.569, 8.164], [2.08, 8.963, 5.968], [1.762, 10.338, 6.798], [2.645, 7.499, 6.449], [8.332, 1.097, 7.448], [2.472, 10.2, 8.242], [7.482, 9.965, 5.628], [10.321, 6.966, 8.497], [2.383, 8.872, 10.363], [4.007, 6.961, 5.76], [0.631, 5.887, 9.438], [2.804, 10.241, 12.498], [2.395, 1.121, 6.043], [9.515, 10.06, 9.468], [4.057, 3.652, 10.437], [0.201, 0.15, 7.128], [9.241, 6.435, 7.376], [7.943, 5.784, 8.068], [0.211, 2.311, 10.532], [3.154, 8.936, 8.976], [0.206, 9.061, 11.826], [3.107, 2.542, 9.745], [5.884, 4.93, 5.475], [4.326, 4.532, 22.483], [4.328, 8.032, 22.477], [6.854, 1.039, 22.677], [9.265, 8.041, 20.378], [6.851, 8.037, 22.674], [3.07, 1.032, 24.06], [4.098, 1.092, 20.304], [8.319, 4.534, 24.072], [1.6, 8.029, 22.668], [0.28, 2.975, 17.175], [2.95, 6.219, 20.696], [-0.921, 1.045, 22.479], [2.629, 4.572, 18.735], [0.218, 6.309, 20.85], [3.071, 4.53, 24.066], [6.819, 2.723, 18.963], [1.501, 9.859, 19.091], [4.36, 2.784, 24.44], [8.848, 8.921, 16.234], [-0.925, 4.532, 22.489], [8.32, 8.035, 24.061], [6.69, 6.363, 19.118], [9.27, 4.619, 20.445], [1.92, 2.778, 24.495], [8.181, 9.752, 20.65], [8.202, 2.838, 20.44], [-0.889, 9.787, 24.423], [0.064, 7.861, 18.726], [0.488, 9.783, 22.956], [-0.923, 8.031, 22.479], [1.604, 1.035, 22.67], [1.921, 9.78, 24.481], [8.14, 6.325, 20.676], [9.277, 0.998, 20.369], [4.124, 4.477, 20.319], [0.085, 4.658, 18.9], [7.17, 6.29, 24.494], [8.323, 1.036, 24.064], [4.33, 1.042, 22.481], [0.484, 2.782, 22.969], [0.233, 9.68, 20.753], [4.359, 9.783, 24.428], [2.649, 1.07, 18.69], [5.736, 6.285, 22.966], [1.392, 2.752, 19.08], [6.851, 4.536, 22.686], [-1.223, 4.298, 15.228], [1.921, 6.285, 24.492], [4.013, 8.042, 20.388], [5.738, 9.787, 22.964], [0.226, 2.834, 20.778], [-0.641, 6.135, 16.777], [6.705, 9.764, 19.116], [2.932, 2.793, 20.516], [3.068, 8.03, 24.056], [0.483, 6.28, 22.968], [7.172, 9.786, 24.492], [1.54, 6.235, 19.304], [-0.89, 6.287, 24.44], [5.736, 2.786, 22.971], [2.967, 9.839, 20.519], [5.491, 2.793, 20.773], [5.465, 9.866, 20.785], [0.164, 0.99, 18.946], [5.459, 6.204, 20.786], [5.369, 8.02, 18.978], [5.412, 1.141, 18.737], [7.913, 0.924, 18.83], [7.172, 2.785, 24.5], [4.359, 6.284, 24.432], [-0.888, 2.782, 24.443], [1.6, 4.531, 22.683], [4.294, 0.224, 16.346], [7.869, 2.967, 17.127], [2.558, 7.957, 18.866], [6.246, 7.628, 12.017], [-1.182, 1.087, 15.959], [7.895, 8.047, 18.815], [3.676, 2.307, 12.684], [0.516, 7.454, 15.063], [1.102, 9.566, 17.014], [6.39, 9.566, 17.028], [6.913, 8.065, 15.984], [8.082, 4.786, 18.713], [5.49, 4.473, 18.756], [6.447, 6.523, 16.964], [8.16, 6.954, 14.584], [-0.788, 6.069, 14.653], [4.687, 4.886, 16.355], [-0.075, 8.176, 16.732], [9.363, 4.176, 17.167], [5.75, 8.267, 14.692]]}, "run_times": ["melt and quench of 2 cells with the learned potential PET-MAD, 64 runs (164 atoms): 2,164 to 11,485 s each on 4 vCPUs (AMD EPYC, Intel Xeon).", "r²SCAN relaxation, 126 runs (164 atoms): 118 to 1,470 s each on 16 vCPUs (AMD EPYC, Intel Xeon).", "HSE06 single point, 4 runs (164 atoms): 446 to 1,003 s each on 16 vCPUs (AMD EPYC, Intel Xeon)."]}